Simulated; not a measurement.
{"formula": "Li2ZnSnSe4", "space_group": "Pc", "property": "point defect", "of": {"defect": "Cr on Sn's site"}, "method": {"name": "r²SCAN supercell at one k-point, searched from several starting structures in PBEsol, corrected for its size, and set against HSE06's band edges", "program": "VASP 6.6.1, with our DFT code for the band edges and the permittivity, and pydefect 0.10.1 for the correction", "known_error": "Twenty-nine levels of Ti to Cu, nearly all in tetrahedral semiconductors, were 0.2 eV from measured ones on average, but both in gaps of over 3.5 eV were 0.8 too high; formation energies were 0.5 eV off for Schottky and Frenkel pairs, nearly all in halides, and a like calculation of neutral oxygen vacancies was 0.8 eV off."}, "notes": ["Charges from +2 to −2 were calculated, in a supercell of 48 atoms whose images lie 9.8 Å apart. There, at one mean-value k-point, away from Γ, VASP relaxed 26 defect structures with PBEsol, and then, with r²SCAN, the best at each charge that the defect held. A relaxation stops, often at its first step in the second functional, once it is predicted to gain under 4 meV more in the first or 8 meV in the second, and that gain is counted. One that runs out of steps may have up to 50 meV left. The size correction (after Kumagai and Oba) uses a static permittivity of 7.5 to 8.3 by axis.", "Where Cr has a partly filled d or f shell, its levels are less sure, since r²SCAN misplaces such a shell.", "The remaining notes are on the crystal's structure and ground state.", "The gap in r²SCAN is typically 20 to 30% too narrow, by our tests."], "caution": "Some of these results are doubtful; see the notes after them.", "structure": {"cell": {"a": 6.732, "b": 7.068, "c": 10.738, "beta": 128.78}, "sites": [["Li", "2a", 0, 0.1598, 0], ["Li", "2a", 0.2534, 0.335, 0.755], ["Zn", "2a", 0.7475, 0.3249, 0.2509], ["Sn", "2a", 0.4995, 0.1729, 0.5028], ["Se", "2a", 0.1166, 0.1822, 0.4982], ["Se", "2a", 0.382, 0.3277, 0.2515], ["Se", "2a", 0.6275, 0.1673, 0.0086], ["Se", "2a", 0.8689, 0.3455, 0.7507]], "relaxed_in": "r²SCAN", "starting_structure": "a measured one from the Crystallography Open Database"}, "values": {"host_band_gap_eV": 2.57, "stable_charges": [1, 0, -1], "transition_levels": [{"charges": "+1/0", "above_valence_band_eV": 0.28, "below_conduction_band_eV": 2.29}, {"charges": "0/-1", "above_valence_band_eV": 1.69, "below_conduction_band_eV": 0.89}], "formation_energy_with_fermi_level_at_valence_band_top_eV": {"+2": 1.16, "+1": 0.98, "0": 1.26, "-1": 2.95, "-2": 5.6}, "formation_energy_with_fermi_level_in_mid_gap_eV": 1.26, "growth_for_these_energies": {"favours_the_defect": "most", "chemical_potentials_from_elements_at_0_K_eV": {"Cr": -2.33, "Sn": -1.61}, "in_equilibrium_with": ["elemental Se", "solid ZnSe from the Materials Project", "solid Li₂Se from the Materials Project", "solid LiCrSe₂ (structure by analogy)"]}, "unpaired_electrons": {"+1": 1, "0": 2, "-1": 3}, "capture_of_a_carrier": {"charge_before": -1, "captures": "hole", "zero_phonon_line_eV": 1.69, "relaxation_energy_eV": 0.45, "mean_phonon_energy_meV": 25, "huang_rhys_factor": 18.1, "classical_barrier_to_nonradiative_capture_eV": 0.85, "emission_peak_if_radiative_eV": 1.24, "emission_width_at_300_K_eV": 0.37}}, "ground_state": {"method": "r²SCAN", "program": "our DFT code", "energy_above_hull_meV_per_atom": 0, "magnetic_order": "none"}, "notes_on_the_results": {"notes": ["Aligned by the mean electrostatic potential, HSE06's valence-band top lies 0.31 eV below r²SCAN's, and its conduction-band bottom 0.19 eV above r²SCAN's, whose gap is 2.07 eV with the supercell's settings. These values leave out spin–orbit coupling, which narrows the ground state's gap by 0.10 eV. Unless it is said below, a deep level stays put while those edges move, so its depth changes by that edge's shift.", "At a charge of +1, with one unpaired electron and 73% of the atoms' spin on one Cr, it has 4 Se at 2.29 Å, where Sn had 4 Se at 2.54 Å. At a charge of 0, with two unpaired electrons and 86% of the atoms' spin on one Cr, it has 4 Se at 2.35 Å, where Sn had 4 Se at 2.54 Å. At a charge of −1, with three unpaired electrons and 91% of the atoms' spin on one Cr, it has 4 Se at 2.43 Å, where Sn had 4 Se at 2.54 Å.", "At a charge of −1 the defect can capture a hole from the valence-band top, which frees 1.69 eV. The atoms then move, by 3.7 amu^½ Å in mass-weighted distance, and give 0.45 eV to phonons, so the emission peaks at 1.24 eV. Of that relaxation, 0.10 eV is the correction for the cell's size, mostly for the ions' polarisation beyond it. The motion and its forces are only those within the cell. By the forces that set off that motion, the phonons' mean energy is 25 meV, and so the Huang–Rhys factor is 18. That makes the band 0.25 eV wide at half its height in the cold, and 0.37 eV at 300 K. The two states' parabolas cross 0.85 eV up, which is the classical barrier to capture without light. Any error in HSE06's gap passes into these energies. Stiff modes rule the phonons' mean energy, so the Huang–Rhys factor is a lower bound. This isn't the light of a transition within Cr's own d or f shells, which wasn't calculated. In our tests in GaN, this method's emission peaks were 0.15 to 0.9 eV too low.", "At a charge of +2, where it isn't stable, the last carriers may be the band's own, which only so small a cell holds near the defect. The level (+1/0) lies inside r²SCAN's own valence band, and would leave the gap if it moved with that edge to HSE06's. Only the nearest neighbours are listed, so longer bonds may be left out. HSE06 often makes so wide a gap too narrow, by a few tenths of an eV or, in the widest, by over 2 eV, so levels may lie further from one edge or both than is given, and one just inside the true gap may be missed. The edges' error also passes into the formation energies of charged states, and of those with a shallow or localised carrier."]}, "run_times": {"this_property": ["Our DFT code, r²SCAN single point (16 atoms, 36 k-points): 26 s on 4 vCPUs (Intel Xeon).", "Our DFT code, HSE06 single point with band energies (16 atoms, 36 k-points, bands at 3 k-points): 4.6 min on 16 vCPUs (Intel Xeon).", "Our DFT code, r²SCAN single point with band energies (16 atoms, 54 k-points, bands at 4 k-points): 28 s on 4 vCPUs (Intel Xeon).", "Our DFT code, r²SCAN DFPT Γ-point phonons, permittivity and Born charges with their ground state (16 atoms, 36 k-points, further k-points of its own for the field's response): 2.0 min on 16 vCPUs (AMD EPYC).", "pydefect, finite-size charge corrections, 25 runs: 2 to 3 s each on 4 vCPUs, summing to 54 s.", "Its runs, timed or not, include those on the perfect crystal, and any on an element, but not those behind its hull of competing phases."]}}